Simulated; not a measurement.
{"material": "amorphous SiO₂/largely crystalline HfO₂ with an oxide layer of 75% Pm and 25% Pb", "family": "dipole layers between amorphous silica and largely crystalline hafnia", "design": {"dopant": "Pm", "codopant": "Pb", "share": 25}, "added_cations_1e14_per_cm2": {"Pb": 1.81, "Pm": 5.44}, "method": "Learned potentials made this structure. NEP89 quenched the two films, and PET-MAD relaxed them, and then, with every mass set to 25 u, melted the middle of the stack at 5000 K, held it at 3200 K for 4.5 ps, cooled it to 1400 K in 9 ps and then to 100 K, and relaxed it. r²SCAN in our DFT code at 500 eV (PAW, Γ point, dipole correction) then relaxed it for up to 12 steps, towards 0.12 eV/Å. Atoms tagged 0 stayed where the potentials put them, and those tagged 2 moved as one body. The undoped stacks' and crystalline oxides' values were calculated beforehand in our DFT code, with the same PAW files. A threshold shift is the vacuum step of a blank, which is the same stack with a layer of HfO₂, less this stack's. The learned potential is poor for open 4f shells, so it melted La in place of Pm, and only the DFT relaxation tells the two apart. There Pm is trivalent, with its 4f electrons held in the core, so their levels are left out of the gap.", "check_against_measurements": {"summary": "This method missed its check against measured shifts twice. At first, against the stack with no layer, only three of La, Al, Y, Mg and Sc had the right sign, where four were asked. The blank was brought in after that, and Ti, Ta, Sr and three lanthanides were tried, the last with Y standing in for them in the melt. Differences between layers were then 0.32 V off (root mean square), where 0.25 was allowed and predicting no change gives 0.44. Against the blank, ten of the 11 shifts were too negative, and two of the three measured as positive weren't reproduced. The most negative shift was about twice the largest reported for it, and for the four new elements with negative measured shifts, differences were no better than predicting none. So the check supports a large change's direction, and not its size. Most measured doses are unknown, and two values are inferred from abstracts. The other elements, and the gap, thickness and energy, are unchecked.", "properties": {"threshold shift": {"bar": "missed, with differences between layers 0.32 V off, where 0.25 was allowed and predicting no change gives 0.44, and two of three measured positive shifts not reproduced", "least_change_taken_as_resolved": "0.75 V"}}}, "limits": "There is no silicon channel, gate metal or fixed charge, and the layer was put at the interface by hand. The potentials have no explicit long-range electrostatics. PET-MAD's energies favour large dipoles more than r²SCAN's do, so it probably exaggerates differences between layers. The slab's free faces can set its gap. The melt's height is fixed by an assumed volume for each oxide, which the added thickness mostly repeats.", "caution": "Some of these results are doubtful; see the notes after them.", "zero_of_the_shifts": "The blank only adds HfO₂ to HfO₂, which should shift nothing, yet its vacuum step lies 0.26 ± 0.05 V from that of the stack with no layer, for an unknown cause. So the zero of these shifts is unsure by about that much, and those from the blank were mostly more negative than the measured ones.", "cells": 128, "threshold_shift_V": {"mean": -0.621, "standard_error": 0.069}, "added_thickness_angstrom": {"mean": 2.725, "standard_error": 0.025}, "slab_gap_r2SCAN_plus_HSE06_opening_eV": {"mean": 4.545, "standard_error": 0.075}, "energy_per_cation_from_crystalline_oxide_eV": {"mean": -0.314, "standard_error": 0.031}, "single_cells_shifts_V": [-0.28, -0.43, -1.4, -1.78, -1.12, -0.19, -1.33, -1.41, -0.87, -1.53, -0.51, -1.88, -0.99, -0.89, 0.22, -0.55, -0.67, -0.2, 0.62, -0.74, -1.14, -1.55, -0.15, -1.07, 0.19, 2.21, -1.48, -0.35, -1.16, -0.57, -0.94, -1.38, -1.06, 0.58, -1.34, -1.15, -0.69, -0.65, -0.92, -1.18, -0.43, 1.19, -0.53, -2.63, -0.37, -1.1, -1.25, 0.95, -0.21, -0.89, 1.0, -1.8, -0.83, -0.93, -0.74, -0.67, -0.5, -1.14, -0.54, -3.01, 0.86, -1.39, -0.58, -1.19, -1.03, 0.33, -0.17, -0.82, -0.45, -1.26, -2.22, 0.36, 0.64, 0.13, -0.98, 0.08, -1.19, -0.7, -0.59, -1.19, -0.67, 0.11, -0.14, -0.95, -0.69, -1.59, -0.08, -1.17, -0.59, -0.43, -0.61, -0.07, -0.15, 1.16, 0.09, -0.59, -1.53, -0.28, 0.13, -1.41, 0.48, -0.54, 0.04, -0.39, -1.04, 0.39, -0.03, -0.88, -0.6, -0.01, -0.34, -0.67, -0.61, -1.18, -0.08, 0.43, -0.68, -1.95, -1.76, -1.39, -1.13, -0.61, 0.67, -0.73, -0.62, 0.06, 0.15, -1.49], "report": "Means over 128 cells, each ± its standard error. Learned potentials melted, quenched and relaxed them, and r²SCAN relaxed their middles further.\nThreshold shift from the blank: −0.62 ± 0.07 V. Single cells scatter by 0.78 V, with quartiles of −1.14, −0.66 and −0.15 V.\nThat is a dipole of −0.23 ± 0.03 D for each added cation, counted positive where the hafnia's side is positive.\nFrom the stack with no layer, the shift would be −0.36 ± 0.07 V. The check against measurements didn't settle which zero is better.\nFormal ionic charges on the same atoms, with no electronic screening, would give −1.53 ± 0.33 V from the blank.\nIn 4 of the cells, HSE06 at fixed atoms moves the shift by −0.03 ± 0.02 V. That isn't included.\nNo measured shift was compared for Pb.\nNo measured shift was compared for Pm.\nPb: effective coordination number 3.5, with Pb–O bonds of 2.37 Å. Of its oxygens, 58% also bind Si and 43% Hf. Its depths have a standard deviation of 2.1 Å.\nPm: effective coordination number 5.4, with Pm–O bonds of 2.36 Å. Of its oxygens, 46% also bind Si and 58% Hf. Its depths have a standard deviation of 2.0 Å.\nAgainst the stack with no layer, Si–O–Si bridges change by −2.6 ± 0.2 a cell, and oxygens on just one Si by +5.3 ± 0.4. Against the blank, whose HfO₂ itself opens about two bridges, they change by −0.6 ± 0.2 and +1.2 ± 0.4.\nThickness added to the stack with no layer: +2.73 ± 0.03 Å. The melt was held 2.93 Å taller, by an assumed 40.3 Å³ for each added cation with its oxygen, so this thickness mostly repeats an input.\nGap of the whole slab: 4.55 ± 0.08 eV, against 5.09 in the blank. It is r²SCAN's mean of 3.65 eV, plus the 0.89 eV that HSE06 adds in 4 of the cells.\nIn r²SCAN the highest filled state lies 88% on O, 7% on Pb, with 18% in the two unmelted outer layers. In r²SCAN the lowest empty state lies 44% on O, 23% on Hf, 22% on Pb, 5% on Pm, 5% on Si, with 35% in the two unmelted outer layers. A state's shares are as our DFT code divides it among the atoms, and another division would give other shares.\nEnergy to take in a cation from PbO (space group 129, relaxed in r²SCAN in VASP) and Pm₂O₃ (space group 206, relaxed in r²SCAN in VASP): −0.31 ± 0.03 eV. It includes what the fast quench leaves in the glass.\nThe learned potential is poor for open 4f shells, so it melted La in place of Pm, and only the DFT relaxation tells the two apart. There Pm is trivalent, with its 4f electrons held in the core, so their levels are left out of the gap.\nr²SCAN's root mean square force on the melted atoms was 0.36 eV/Å before it relaxed them. The largest force left in a cell has a median of 0.11 eV/Å, and is at most 1.92.", "notes_on_the_results": {"known_limit": "Where our DFT code holds a lanthanide's 4f shell in the core, it uses pslibrary's PAW files with an added f projector. That projector was set by agreement with VASP, so a repeat in VASP isn't wholly independent. "}, "run_times": ["melt and quench of 2 cells with the learned potential PET-MAD, 64 runs (163 atoms): 2,333 to 4,987 s each on 4 vCPUs (AMD EPYC, Intel Xeon).", "r²SCAN relaxation in our DFT code, 128 runs (163 atoms): 156 to 1,598 s each on 16 vCPUs (AMD EPYC, Intel Xeon).", "HSE06 single point in our DFT code, 4 runs (163 atoms): 1,265 to 1,348 s each on 16 vCPUs (AMD EPYC, Intel Xeon)."]}